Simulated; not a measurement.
{"formula": "Y5AgGa2", "space_group": "I4/mcm", "property": "relaxed structure and formation energy", "method": {"name": "r²SCAN", "program": "dft", "known_error": "On alloys and other crystals with few anions or none in our tests, it missed measured formation enthalpies by 0.05 eV per atom and volumes by 1.5% on average. Its competing phases and elements may have used any of our builds. Put on one zero, their energies agreed within 0.13 meV per atom in nine of ten, but about one magnetic run in fifty ended in another state."}, "notes": ["A learned potential took the relaxation's first steps, and DFT finished it. No distortion of lower symmetry was looked for, except any that an order of spins or orbitals brings, so the crystal may be unstable against one.", "In our tests the cohesive energies of 22 transition metals missed by 0.4 eV per atom on average, and a compound carries its elements' errors in proportion.", "The states at the Fermi level are averaged over about 0.1 eV.", "A label such as Y1 counts that element's sites, in the structure's order.", "The formation energy is relative to hcp Y (ferromagnetic in r²SCAN, unlike the real metal; the moments lower that metal by about 40 meV per Y atom), fcc Ag and α-Ga."], "values": {"formation_energy_eV_per_atom": -0.47, "cohesive_energy_eV_per_atom": 4.11, "band_gap_eV": 0.0, "states_at_fermi_level_per_eV_per_atom": 0.5, "unenhanced_sommerfeld_coefficient_mJ_per_K2_per_mol_of_atoms": 1.18, "density_g_per_cm3": 5.46, "volume_Å3_per_atom": 26.28, "magnetic_order": "antiferromagnetic", "kind_of_order_is_decided_in_this_method": true, "net_moment_μB_per_formula_unit": 0.0, "dimensions_of_bonding": 3, "is_polar": false, "nearest_neighbours_Å": {"Ga–Ga": 2.59, "Y–Ga": 3.01, "Y–Ag": 3.2}, "neighbours": {"Y1": "4 Ga at 3.01 Å, 8 Y at 3.52 Å and 2 Ag at 3.67 Å", "Y2": "3 Ga at 3.09 Å, 2 Ag at 3.20 Å and 4 Y (2 at 3.52, 1 at 3.53 and 1 at 3.64 Å)", "Ag": "10 Y (8 at 3.20 and 2 at 3.67 Å)", "Ga": "1 Ga at 2.59 Å and 8 Y (2 at 3.01 and 6 at 3.09 Å)"}, "energy_above_hull_meV_per_atom": null}, "structure": {"cell": {"a": 7.564, "c": 14.698}, "sites": [["Y", "4c", 0, 0, 0], ["Y", "16l", 0.1701, 0.6701, 0.1449], ["Ag", "4a", 0, 0, 0.25], ["Ga", "8h", 0.3789, 0.8789, 0]], "relaxed_in": "r²SCAN", "before_relaxation": {"source": "a calculated one from the Alexandria database", "space_group": "I4/mcm", "cell": {"a": 7.567, "c": 14.757}, "sites": [["Y", "4c", 0, 0, 0], ["Y", "16l", 0.1689, 0.6689, 0.1455], ["Ag", "4a", 0, 0, 0.25], ["Ga", "8h", 0.3777, 0.8777, 0]]}}, "notes_on_the_results": {"notes": ["Relaxing this order promised next to no gain, so its structure is the one that was relaxed without spin.", "The energy above the hull has no value, since the competing phases weren't searched for spins that no one atom holds, which could lower them too. Nor were the elements, so the formation energy may be too low. The crystal's state without spin lies at least 24 meV per atom above the hull, by our list of measured and predicted phases in the same method, and perhaps much more.", "The spin density's absolute value adds up to 1.21 μB per formula unit, and the moments within atomic spheres, without their signs, to 0.15. Before it's relaxed, this state lies 2.4 meV per atom below the one without spin, and 2.4 on a finer k-mesh. DFT often gives a metal weak moments that the real one lacks, so this one's may not be real."]}, "run_times": {"relaxation_and_ground_state": ["The learned potential PET-MAD, first guess at the structure, which DFT may not use (16 atoms): 14 s on 4 vCPUs (AMD EPYC).", "r²SCAN single point, 7 runs (16 atoms): from 12 s (75 k-points, light settings) to 1.9 min (75 k-points, spin-polarised, light settings) on 4 vCPUs (Intel Xeon), summing to 6.2 min.", "r²SCAN single point, 4 runs (16 atoms): from 10 s (245 k-points) to 39 s (75 k-points, spin-polarised, light settings) on 16 vCPUs (Intel Xeon), summing to 88 s.", "r²SCAN relaxation, 2 runs (16 atoms, 5×5×5 k-mesh, spin-polarised, 5 steps): 44 to 51 s each on 16 vCPUs (Intel Xeon).", "r²SCAN single point, 13 runs: from 12 s (16 atoms, 4×4×4 k-mesh, light settings) to 11 min (32 atoms, 32 k-points, spin-polarised, light settings) on 4 vCPUs (Intel Xeon), summing to 62 min.", "r²SCAN single point, 2 runs (16 atoms, 600 k-points): 27 s and 3.1 min (spin-polarised) on 16 vCPUs (Intel Xeon).", "r²SCAN single point with band energies (16 atoms, 245 k-points, bands at 70 k-points, spin-polarised): 12 min on 4 vCPUs (Intel Xeon).", "Together these used 7.1 vCPU-hours."]}}